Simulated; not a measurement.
{"formula": "YbGaAl", "space_group": "P6_3/mmc", "property": "electron–phonon coupling and superconductivity", "method": {"name": "An attempt at harmonic phonons and their coupling to the electrons by linear response in r²SCAN, without spin–orbit coupling", "program": "dft", "known_error": "In our tests, several metals that have been made had an imaginary phonon in PBEsol, and of the 48 that didn't, three had one in r²SCAN."}, "notes": ["The remaining notes are on the crystal's structure and ground state.", "A real form can lie above another if it is made at high pressure or temperature. DFT can also misrank two forms, as r²SCAN puts rutile above anatase, and hcp Co above bcc.", "r²SCAN binds trivalent Yb too weakly, by about 0.6 eV for each Yb atom beyond its usual error, and divalent YbCl₂ by 0.4, in our tests against measurement. It also puts Yb's filled 4f levels too high, which narrows the gap of a compound of divalent Yb or closes it."], "caution": "The crystal's structure or ground state is in some doubt; see the notes after the results.", "values": {"electron_phonon_coupling_lambda": null, "superconducting_temperature_K": null}, "structure": {"cell": {"a": 4.439, "c": 7.16}, "sites": [["Yb", "2a", 0, 0, 0], ["Ga", "2c", "1/3", "2/3", 0.25], ["Al", "2d", "1/3", "2/3", 0.75]], "relaxed_in": "r²SCAN", "starting_structure": "a calculated one from the Materials Project"}, "ground_state": {"method": "r²SCAN", "program": "dft", "energy_above_hull_meV_per_atom": 39, "magnetic_order": "none"}, "notes_on_the_results": {"notes": ["No value is given. In r²SCAN it has an imaginary harmonic phonon, of 13.6i meV at Γ. The crystal may distort, or be held by its atoms' own motion, or the functional may be wrong. In that phonon, Al has 68% of the atoms' mean square displacement and Ga 31%. That displacement is 100% along c. Of the mean square motion between Al and its nearest neighbours (Ga), nearly all is across the bonds. r²SCAN treats the f electrons of Yb as ordinary band electrons, which is wrong where they are nearly localised. Spin–orbit coupling is left out, which may matter with Yb.", "The remaining notes are on the crystal's structure and ground state.", "Another structure of this formula, one built by analogy with a form of TmGaAl, in space group C2/m, lies 7 meV per atom below the crystal.", "Spin–orbit coupling takes the ground state's density of states at the Fermi level from 0.66 to 2.09 per eV per atom. So large a change may come from a sharp peak, and is then unreliable."]}, "run_times": {"this_property": ["r²SCAN single point, 2 runs (6 atoms): 3 s (100 k-points) and 8 s (847 k-points) on 4 vCPUs (AMD EPYC).", "r²SCAN relaxation (6 atoms, 486 k-points, 2 steps): 8 s on 4 vCPUs (AMD EPYC).", "r²SCAN DFPT electron–phonon coupling with its ground state, Boltzmann resistivity and Eliashberg equations, stopped early after an imaginary phonon (6 atoms, 144 k-points, 18-point q-mesh): 1.9 min on 16 vCPUs (AMD EPYC).", "Together these used 31 vCPU-minutes."]}}